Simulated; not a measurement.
{"formula": "Rb3CdMn2Cl9", "space_group": "P-3m1", "property": "band gap", "method": {"name": "HSE06, without phonons or spin–orbit coupling", "program": "dft"}, "notes": ["Excitations within a partly filled d shell can absorb light far below this gap.", "The remaining notes are on the crystal's structure and ground state.", "r²SCAN+U+rVV10 can choose the wrong magnetic order, or give one to a crystal that really has none."], "values": {"band_gap_eV": 4.17, "gap_type": "indirect", "valence_top_at": "L", "conduction_bottom_at": "Γ", "least_direct_gap_eV": 4.21, "least_direct_gap_at": "Γ", "sizes_of_the_largest_moments_within_atomic_spheres_μB": {"Mn": 4.46}}, "structure": {"cell": {"a": 7.185, "c": 8.801}, "sites": [["Rb", "1a", 0, 0, 0], ["Rb", "2d", "1/3", "2/3", 0.3337], ["Cd", "1b", 0, 0, 0.5], ["Mn", "2d", "1/3", "2/3", 0.8374], ["Cl", "3e", 0.5, 0, 0], ["Cl", "6i", 0.1696, 0.8304, 0.6708]], "relaxed_in": "r²SCAN+U+rVV10 (U = 1.7 eV on Mn)", "starting_structure": "a calculated one from the Alexandria database"}, "ground_state": {"method": "r²SCAN+U+rVV10", "program": "dft", "energy_above_hull_meV_per_atom": 7, "band_gap_eV": 3.45, "magnetic_order": "antiferromagnetic"}, "notes_on_the_results": {"on_the_method": {"known_error": "We have no test on such salts of divalent manganese, and in our tests on ten ionic halides without moments, to which it gave 4 to 6 eV, HSE06 was 1.1 to 2.6 eV narrower than the measured band gap."}}, "run_times": {"this_property": ["HSE06 single point with band energies (15 atoms, 18 k-points, bands at 2 k-points, spin-polarised): 82 s on 16 vCPUs (Intel Xeon)."]}}